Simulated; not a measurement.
{"formula": "Sc6C2O2N", "space_group": "C2/m", "property": "orbital make-up of the electronic states", "method": {"name": "r²SCAN, with Löwdin's projections of the states", "program": "our DFT code", "known_error": "In our tests on 61 crystals, our DFT code and VASP agreed within 0.05 eV on a centre and 1 point on a share nine times in ten, but another choice of orbitals often changes a share by 10 to 60% of itself, and typically moves a centre by 0.1 eV, or by 0.3 for an early metal's d and 0.7 for a metal's p."}, "notes": ["Our DFT code projects the states on free atoms' orbitals, made orthogonal by Löwdin's method, and our own script averages over energy, so counts and shares are approximate.", "A shell's centre is the mean energy of the middle 80% of its filled states, over all its element's atoms, and its marks are the means around their 10% and 90% points. Its count includes its share of the bonds, so a formally empty shell has one too.", "What a shell has below the lowest energy that is counted, as in the 2s bands of N, O and F, is left out, so its count can be short.", "Energies are from the Fermi level, and states are counted down to −12 eV. A shell may have gaps between its marks, so its centre is a mean and needn't be a level. Weight in a distant band can pull a mark far out, and the centre too.", "Densities of states are of both spins, and are converged to about 5%, except beside narrow peaks and in dips. Those at the Fermi level are averaged over about 0.1 eV, so beside a steep edge they take in its tail.", "The rest of the states lies in shells that aren't named, such as most elements' outer s, or in no orbital, as between the atoms. Most metals' empty p shells aren't projected on, so their neighbours' counts and shares take in part of that weight.", "The d shell of Sc is wide enough to take in part of the neighbours' states, so its weight in the filled states and at the Fermi level can be too high."], "structure": {"cell": {"a": 5.62, "b": 9.694, "c": 5.57, "beta": 109.65}, "sites": [["Sc", "4i", 0.2426, 0, 0.7683], ["Sc", "8j", 0.2417, 0.1717, 0.2404], ["C", "4g", 0, 0.3335, 0], ["O", "4h", 0, 0.1663, 0.5], ["N", "2a", 0, 0, 0]], "relaxed_in": "r²SCAN", "starting_structure": "a calculated one from the Alexandria database"}, "values": {"filled_shells": {"Sc 3d": {"electrons_per_atom": 1.6, "centre_eV": -3.06, "lower_mark_eV": -7.4, "upper_mark_eV": -0.6}, "C 2p": {"electrons_per_atom": 3.5, "centre_eV": -2.46, "lower_mark_eV": -3.6, "upper_mark_eV": -1.7}, "O 2p": {"electrons_per_atom": 5.0, "centre_eV": -6.01, "lower_mark_eV": -6.5, "upper_mark_eV": -4.9}, "N 2p": {"electrons_per_atom": 4.2, "centre_eV": -4.02, "lower_mark_eV": -4.6, "upper_mark_eV": -2.9}}, "states_at_the_fermi_level_per_eV_per_atom": 0.22, "mean_states_per_eV_per_atom_in_ranges_from_the_fermi_level": {"−1.5 to 0 eV": 0.18, "−0.3 to 0 eV": 0.18, "0 to 0.3 eV": 0.26, "0 to 1.5 eV": 0.33}, "shares_at_the_fermi_level_percent": {"Sc 3d": 91, "C 2p": 3, "O 2p": 2, "N 2p": 1, "the rest": 4}, "states_at_the_fermi_level_per_eV_per_atom_of_its_element": {"Sc 3d": 0.36, "C 2p": 0.036, "O 2p": 0.023, "N 2p": 0.017}}, "ground_state": {"method": "r²SCAN", "program": "our DFT code", "energy_above_hull_meV_per_atom": 1, "magnetic_order": "none"}, "notes_on_the_results": {"notes": ["Within 1.5 eV of the Fermi level the density of states, per eV and atom and averaged over about 0.1 eV, is highest (0.61) at −0.75 eV. It stays above half of that from −0.93 to −0.63 eV. Unaveraged, it is under 0.002, as in a gap or a very light band, from about −1.48 to −1.28 eV."]}, "run_times": {"this_property": ["Our DFT code, r²SCAN single point with density of states (11 atoms, 448 k-points, 2,548-point k-mesh for the density of states): 35 s on 16 vCPUs (AMD EPYC)."]}}